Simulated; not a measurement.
{"formula": "GeSiS3", "space_group": "P2_1/c", "property": "point defect", "of": {"defect": "P on Si's site"}, "method": {"name": "HSE06 supercell at one k-point, with the atoms held where r²SCAN+rVV10 left them after a search in PBEsol, and corrected for its size", "program": "VASP 6.6.1, with our DFT code for the band gap and the permittivities, and pydefect 0.10.1 for the correction", "known_error": "Twenty donors' levels were 0.13 eV from measured ones on average, but the eight deeper than 0.1 eV were 0.3 off and the worst 1.2."}, "notes": ["Charges from +1 to −1 were calculated, in a supercell of 60 atoms whose images lie 10.5 Å apart. There, at one mean-value k-point, away from Γ, VASP relaxed twelve defect structures with PBEsol, and then, with r²SCAN+rVV10, the best at each charge that the defect held. A relaxation stops, often at its first step in the second functional, once it is predicted to gain under 4 meV more in the first or 8 meV in the second, and that gain is counted. One that runs out of steps may have up to 50 meV left. The size correction (after Kumagai and Oba) uses a static permittivity of 5.9 to 14.5 by axis.", "Only the nearest neighbours are listed, so longer bonds may be left out.", "The remaining notes are on the crystal's structure and ground state.", "The gap in r²SCAN+rVV10 is typically 20 to 30% too narrow, by our tests."], "caution": "Some of these results are doubtful; see the notes after them.", "values": {"host_band_gap_eV": 2.9, "stable_charges": [1, -1], "transition_levels": [{"charges": "+1/-1", "above_valence_band_eV": 1.68, "below_conduction_band_eV": 1.22}]}, "structure": {"cell": {"a": 7.05, "b": 10.491, "c": 6.562, "beta": 107.14}, "sites": [["Ge", "4e", 0.1244, 0.0429, 0.2774], ["Si", "4e", 0.3083, 0.7245, 0.4861], ["S", "4e", 0.0492, 0.664, 0.9], ["S", "4e", 0.2169, 0.5296, 0.4398], ["S", "4e", 0.5084, 0.7355, 0.8039]], "relaxed_in": "r²SCAN+rVV10", "starting_structure": "a calculated one from the Alexandria database"}, "ground_state": {"method": "r²SCAN+rVV10", "program": "our DFT code", "energy_above_hull_meV_per_atom": 26, "magnetic_order": "none"}, "notes_on_the_results": {"notes": ["VASP then ran HSE06 on three of the defect's structures and on the perfect cell, with the atoms held. Those are the states that were stable in r²SCAN or might become so, and the hybrid hasn't tested any other charge. The valence-band top is the perfect cell's highest level, moved by r²SCAN's step from its k-point to the true top, and the gap of 2.9 eV is HSE06's by our DFT code.", "As the Fermi level rises through the gap, the defect's charge goes from +1 to −1. (+1/−1) lies 1.68 eV above the valence-band top and 1.22 eV below the conduction-band bottom. It takes more than one electron at once (negative U), and there the charge 0 lies 0.46 eV higher.", "Counting from the valence-band top, the study from r²SCAN+rVV10's energies, in the same gap, has (+1/−1) at 1.60 eV.", "At a charge of +1, it has 4 S at 2.02 to 2.09 Å, where Si had 4 S at 2.10 to 2.15 Å. At a charge of −1, it has 3 S at 2.10 to 2.14 Å, where Si had 4 S at 2.10 to 2.15 Å (of which 1 S is now 3.06 Å away), and lies 0.3 Å off the site, and one S atom has moved 1.4 Å off its site.", "HSE06 often makes so wide a gap too narrow, by a few tenths of an eV or, in the widest, by over 2 eV, so levels may lie further from one edge or both than is given, and one just inside the true gap may be missed."]}, "run_times": {"this_property": ["Our DFT code, r²SCAN single point, 2 runs (20 atoms): 10 s (24 k-points) and 17 s (90 k-points) on 4 vCPUs (Intel Xeon 6975P-C).", "Our DFT code, r²SCAN single point with band energies, 3 runs (20 atoms, 24 k-points): from 11 s (bands at 17 k-points) to 36 s (bands at 78 k-points) on 4 vCPUs, summing to 65 s.", "Our DFT code, r²SCAN single point with band energies (20 atoms, 48 k-points, bands at 4 k-points): 3 s on one H100 GPU.", "Our DFT code, HSE06 single point with band energies (20 atoms, 24 k-points, bands at 2 k-points): 3.9 min on 16 vCPUs (AMD EPYC).", "Our DFT code, r²SCAN DFPT Γ-point phonons, permittivity and Born charges with their ground state (20 atoms, 32 k-points, further k-points of its own for the field's response): 2.5 min on 4 vCPUs (AMD EPYC 9R45).", "pydefect, finite-size charge corrections, 13 runs: 2 to 3 s each on 4 vCPUs (AMD EPYC), summing to 28 s.", "Its runs, timed or not, include those on the perfect crystal, and the semilocal search for the defect's structures."]}}